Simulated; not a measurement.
{"formula": "MoSe2", "space_group": "R3m", "property": "point defect", "of": {"defect": "Nb on Mo's site"}, "method": {"name": "HSE06 supercell at one k-point, with the atoms held where r²SCAN+rVV10 left them after a search in PBEsol, and corrected for its size", "program": "VASP 6.6.1, with our DFT code for the band gap and the permittivities, and pydefect 0.10.1 for the correction", "known_error": "Only two deep acceptors' levels were checked, which were 0.06 and 0.13 eV deeper than measured."}, "notes": ["Charges from +1 to −1 were calculated, in a supercell of 48 atoms whose images lie 10.1 Å apart. There, at one mean-value k-point, away from Γ, VASP relaxed eight defect structures with PBEsol, and then, with r²SCAN+rVV10, the best at each charge that the defect held. A relaxation stops, often at its first step in the second functional, once it is predicted to gain under 4 meV more in the first or 8 meV in the second, and that gain is counted. One that runs out of steps may have up to 50 meV left. The size correction (after Kumagai and Oba) uses a static permittivity of 6.9 to 16.4 by axis.", "Where Nb has a partly filled d or f shell, its levels are less sure, since its structures and spins are r²SCAN's, and a hybrid too can misplace such a shell.", "Only the nearest neighbours are listed, so longer bonds may be left out.", "A shallow level's depth isn't the hybrid's own, since the model takes its mass and permittivity from the study in r²SCAN."], "caution": "The crystal's structure or ground state is in some doubt; see the notes after the results.", "values": {"host_band_gap_eV": 1.41, "stable_charges": [0, -1], "transition_levels": [{"charges": "0/-1", "above_valence_band_eV": 0.08, "below_conduction_band_eV": 1.33, "kind": "shallow acceptor"}]}, "structure": {"cell": {"a": 3.308, "c": 19.602}, "sites": [["Mo", "3a", 0, 0, 0], ["Se", "3a", 0, 0, 0.2489], ["Se", "3a", 0, 0, 0.4178]], "relaxed_in": "r²SCAN+rVV10", "starting_structure": "a calculated one from the Open Quantum Materials Database"}, "ground_state": {"method": "r²SCAN+rVV10", "program": "our DFT code", "energy_above_hull_meV_per_atom": 0, "magnetic_order": "none"}, "notes_on_the_results": {"notes": ["VASP then ran HSE06 on two of the defect's structures and on the perfect cell, with the atoms held. Those are the states that were stable in r²SCAN or might become so, and the hybrid hasn't tested any other charge. The valence-band top is the perfect cell's highest level, moved by r²SCAN's step from its k-point to the true top, and the gap of 1.4 eV is HSE06's by our DFT code.", "As the Fermi level rises through the gap, the defect's charge goes from 0 to −1. (0/−1) is shallow: no deeper state of its hole was found, and a hydrogen-like model with a calculated band mass of 0.91 free-electron masses binds it by roughly 0.082 eV. No positive state was found to be stable in the gap.", "Counting from the valence-band top, the study from r²SCAN+rVV10's energies, in the same gap, has (0/−1) shallow, about 0.082 eV from the valence-band top by a hydrogen-like model.", "At a charge of −1, it has 6 Se at 2.58 Å, where Mo had 6 Se at 2.53 Å.", "The remaining notes are on the crystal's structure and ground state.", "At its size, the gap in r²SCAN+rVV10 is typically 20 to 40% too narrow, by our tests, and can be under half the real one."]}, "run_times": {"this_property": ["Our DFT code, r²SCAN single point, 2 runs (3 atoms): 2 s (196 k-points) and 3 s (722 k-points) on 4 vCPUs (AMD EPYC).", "Our DFT code, r²SCAN single point with band energies, 4 runs (3 atoms): from 3 s (196 k-points, bands at 19 k-points) to 4 s (432 k-points, bands at 4 k-points) on 4 vCPUs (AMD EPYC), summing to 14 s.", "Our DFT code, HSE06 single point with band energies (3 atoms, 256 k-points, bands at 4 k-points): 20 s on 16 vCPUs (AMD EPYC).", "Our DFT code, r²SCAN DFPT Γ-point phonons, permittivity and Born charges with their ground state (3 atoms, 256 k-points, 256-point k-mesh for the density and further k-points of its own for the field's response): 13 s on 4 vCPUs (AMD EPYC).", "pydefect, finite-size charge corrections, 9 runs: 2 to 4 s each on 4 vCPUs, summing to 24 s.", "Its runs, timed or not, include those on the perfect crystal, and the semilocal search for the defect's structures."]}}